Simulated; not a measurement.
{"formula": "CuZnTi(PO4)3", "space_group": "R3c", "property": "vacancy", "of": {"defect": "P vacancy", "charge": 0}, "method": {"name": "r²SCAN supercell, relaxed in a fixed cell", "program": "dft", "known_error": "In 25 pure metals the vacancy's energy was 0.3 eV from the measured one on average and up to 1.1 eV off, and five vacancies other than O's in compounds with a gap were 0.2 to 1.1 eV too low; no alloy or metallic compound was checked, and of magnetic compounds only two oxides, whose O vacancies were 0.3 and 0.9 eV too high."}, "notes": ["Only the neutral defect was calculated, though in a crystal with a gap a charged one may cost less.", "The remaining notes are on the crystal's structure and ground state.", "r²SCAN can choose the wrong magnetic order, or give one to a crystal that really has none."], "caution": "The crystal's structure or ground state is in some doubt; see the notes after the results.", "values": {"formation_energy_with_its_atom_put_in_its_element_eV": null, "element_as": null, "change_of_net_moment_muB": null}, "structure": {"cell": {"a": 8.504, "c": 20.391}, "sites": [["Cu", "6a", 0, 0, 0.0017], ["Zn", "6a", 0, 0, 0.142], ["Ti", "6a", 0, 0, 0.2876], ["P", "18b", 0.0408, 0.3722, 0.0624], ["O", "18b", 0.0179, 0.1811, 0.0683], ["O", "18b", 0.1336, 0.4684, 0.1248], ["O", "18b", 0.1477, 0.4754, 0.001], ["O", "18b", 0.1692, 0.4827, 0.3866]], "relaxed_in": "r²SCAN", "starting_structure": "a calculated one from the Materials Project"}, "ground_state": {"method": "r²SCAN", "program": "dft", "energy_above_hull_meV_per_atom": 62, "magnetic_order": "antiferromagnetic"}, "notes_on_the_results": {"notes": ["Its energy isn't settled. Of the 31 atoms over 5.2 Å away, it moves 2 by more than the 0.5 Å that is allowed. The largest such move is O's 0.64 Å, so the supercell may be too small for it, or the crystal unstable. It changes the moments of atoms over 5.2 Å away by up to 0.3 μB, so the supercell has left the crystal's magnetic state. In a supercell of 72 atoms that repeats every 8.5 Å, the calculation gave 10.04 eV for the vacancy, against black P (space group Cmce; measured enthalpies usually start from red P or else from white P, which lies higher). That is after 0.11 eV was taken off, by an estimate, for electrons or holes that crowd the bands. The cell's net moment changed by 0.83 μB. A lone vacancy's energy in this crystal may be very different, so nothing here counts as a value. A learned potential (PET-OMat) gave DFT its first guess. Ten further starting structures for DFT had a new bond or two between the vacancy's anions, or one anion moved into the empty site. Those gave no clearly lower form.", "The remaining notes are on the crystal's structure and ground state.", "Without a U, the gap in r²SCAN of a compound with moments on an open d shell can be several times too narrow."]}, "run_times": {"this_property": ["The learned potential PET-OMat, relaxations of a supercell with a vacancy (71 atoms, 1 defect position): 1.9 min on 16 vCPUs (Intel Xeon).", "r²SCAN relaxation in a fixed cell, 13 runs (16 k-points, spin-polarised): from 1.8 min (72 atoms, 9 steps) to 21 min (71 atoms, 27 steps) on 16 vCPUs, summing to 98 min.", "r²SCAN single point, 10 runs (spin-polarised): from 13 s (36 atoms, 32 k-points) to 2.8 min (71 atoms, 16 k-points) on 16 vCPUs, summing to 13 min.", "Together these used 30 vCPU-hours.", "Its runs, timed or not, include those on the perfect crystal, but not any shared ones behind its element's energy."]}}